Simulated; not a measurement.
{"material": "amorphous SiO₂/largely crystalline HfO₂ with an oxide layer of 75% Rb and 25% U", "family": "dipole layers between amorphous silica and largely crystalline hafnia", "design": {"dopant": "Rb", "codopant": "U", "share": 25}, "added_cations_1e14_per_cm2": {"Rb": 5.44, "U": 1.81}, "method": "Learned potentials made this structure. NEP89 quenched the two films, and PET-MAD relaxed them, and then, with every mass set to 25 u, melted the middle of the stack at 5000 K, held it at 3200 K for 4.5 ps, cooled it to 1400 K in 9 ps and then to 100 K, and relaxed it. r²SCAN at 500 eV (PAW, Γ point, dipole correction) then relaxed it for up to 12 steps, towards 0.12 eV/Å. Atoms tagged 0 stayed where the potentials put them, and those tagged 2 moved as one body. The undoped stacks' and crystalline oxides' values were calculated beforehand in the DFT code, with the same PAW files. A threshold shift is the vacuum step of a blank, which is the same stack with a layer of HfO₂, less this stack's.", "check_against_measurements": "This method missed its check: for six elements, differences between mean shifts were 0.32 V off, where 0.25 was allowed and predicting no change gives 0.44. That supports a large change's direction, and not its size. The other quantities are unchecked. No measured shift was compared for Rb. No measured shift was compared for U.", "limits": "There is no silicon channel, gate metal or fixed charge, and the layer was put at the interface by hand. The potentials have no explicit long-range electrostatics. PET-MAD's energies favour large dipoles more than r²SCAN's do, so it probably exaggerates differences between layers. The slab's free faces can set its gap. The melt's height is fixed by an assumed volume for each oxide, which the added thickness mostly repeats.", "note": "This is one small glass. Its step scatters from glass to glass by 0.6 to 1.2 V, depending on the layer, so only the mean of many is a prediction. A state's shares are as the DFT code divides it among the atoms, and another division would give other shares.", "zero_of_the_shifts": "The blank only adds HfO₂ to HfO₂, which should shift nothing, yet its vacuum step lies 0.26 ± 0.05 V from that of the stack with no layer, for an unknown cause. So the zero of these shifts is unsure by about that much, and those from the blank were mostly more negative than the measured ones.", "threshold_shift_of_all_cells_V": {"mean": -1.321, "standard_error": 0.109, "cells": 113, "mean_from_the_stack_with_no_layer": -1.048}, "r2SCAN": {"vacuum_step_hafnia_less_silica_eV": 0.393, "slab_gap_eV": 2.319, "highest_filled_state_shares": {"O": 0.94, "Si": 0.03, "Hf": 0.0, "Rb": 0.01, "U": 0.02}, "lowest_empty_state_shares": {"O": 0.09, "Si": 0.0, "Hf": 0.0, "Rb": 0.0, "U": 0.91}, "threshold_shift_V": -2.019, "largest_force_left_eV_per_angstrom": 0.983, "dopants": {"Rb": {"effective_coordination_number": 5.08, "oxygen_bond_angstrom": 2.862, "share_of_its_oxygens_on_Si": 0.45, "share_of_its_oxygens_on_Hf": 0.36}, "U": {"effective_coordination_number": 3.88, "oxygen_bond_angstrom": 1.965, "share_of_its_oxygens_on_Si": 0.11, "share_of_its_oxygens_on_Hf": 0.44}}, "Si_O_Si_bridges": 46, "oxygens_on_one_Si": 4, "O_O_bonds": 0}, "structure_from_the_learned_potentials": {"cell_angstrom": [10.5, 10.5, 30.0], "elements": "O O O Si O Si Si Si O O O O O O Si O Si Si O O O O O O Si O Si O O Si Si Si O Si O O O Si Si O O O O O O O O Si O O O Si O Si O O O O O O Si O Si O Si O Si O Si O Si O O O O O O O Hf O O O O O O Hf Hf Hf O Hf O Hf O O Hf O O O O O O O O O O Hf O O Hf O O O O Hf O Hf Hf O O O O Hf O Hf O O Hf O O O Hf Hf O O Hf Hf Hf Hf O Hf Hf O O Hf O Rb O O O U O O Rb Rb U O Rb Rb O Rb O", "tags": "10100011111111100111100011000101010111110011101110101110000000100111000011211211212212221111122212121121122211221111222221211221111121222221222111111111111111111", "positions_angstrom": [[6.018, 6.704, 11.723], [4.009, 0.845, 5.897], [1.552, 2.508, 12.333], [4.506, 9.771, 6.012], [3.148, 3.468, 6.364], [2.521, 4.906, 6.961], [3.903, 5.067, 9.789], [9.253, 2.928, 9.403], [5.576, 10.235, 12.6], [10.103, 8.439, 10.642], [1.254, 4.536, 14.068], [10.326, 8.824, 13.348], [0.849, 2.0, 14.856], [8.404, 7.138, 12.929], [6.857, 0.434, 13.401], [4.399, 2.02, 8.257], [7.486, 9.611, 6.203], [3.81, 2.068, 9.815], [6.611, 0.564, 14.937], [2.428, 1.297, 10.131], [8.537, 8.344, 15.259], [7.993, 0.663, 6.062], [10.472, 0.589, 6.447], [8.596, 8.468, 5.789], [5.08, 10.2, 11.077], [7.875, 6.201, 10.365], [9.773, 7.464, 6.345], [3.448, 8.718, 5.301], [9.188, 4.302, 8.474], [1.139, 1.616, 11.052], [3.411, 1.947, 6.96], [7.569, 6.155, 12.008], [0.634, 7.739, 5.456], [0.729, 3.1, 13.655], [2.069, 1.305, 7.618], [0.629, 0.172, 11.623], [3.908, 9.074, 10.823], [8.738, 8.552, 13.727], [2.796, 7.892, 10.721], [8.263, 3.087, 10.667], [2.666, 6.396, 6.253], [0.243, 10.16, 8.842], [3.434, 2.873, 15.384], [3.557, 3.595, 10.374], [3.372, 6.339, 10.706], [9.349, 5.873, 6.272], [6.14, 9.77, 9.944], [0.443, 9.085, 11.892], [1.824, 7.996, 9.429], [8.902, 1.745, 8.34], [4.824, 1.277, 10.769], [9.834, 4.478, 6.986], [5.517, 5.05, 9.757], [8.218, 3.136, 12.295], [0.158, 2.492, 10.095], [1.863, 9.152, 7.141], [10.144, 7.732, 7.922], [6.03, 9.548, 5.43], [9.42, 3.087, 6.181], [0.948, 4.583, 7.135], [9.185, 1.55, 6.74], [3.348, 5.159, 8.318], [6.271, 6.435, 10.083], [7.209, 9.273, 7.766], [2.166, 7.961, 6.027], [7.24, 1.934, 12.771], [0.291, 8.542, 9.167], [7.584, 4.642, 12.637], [1.078, 0.036, 7.502], [4.611, 9.432, 7.61], [5.838, 8.989, 8.564], [5.655, 7.423, 8.953], [3.942, 0.808, 17.147], [2.975, 4.368, 20.69], [1.59, 4.334, 24.647], [5.631, 6.124, 19.107], [8.213, 7.84, 20.797], [4.029, 0.825, 24.697], [9.734, 0.827, 19.413], [1.006, 0.994, 17.402], [1.625, 2.588, 22.69], [5.68, 9.508, 19.038], [1.589, 0.834, 24.643], [6.842, 7.829, 24.648], [8.45, 6.061, 18.948], [5.466, 4.329, 23.174], [0.218, 4.331, 23.171], [8.135, 6.078, 24.271], [8.231, 4.306, 20.822], [7.048, 2.551, 20.502], [2.976, 7.79, 20.944], [1.801, 6.092, 20.549], [0.472, 0.806, 21.031], [4.032, 4.327, 24.698], [5.466, 0.827, 23.175], [9.279, 0.83, 24.699], [2.968, 0.825, 20.692], [1.627, 9.579, 22.689], [0.374, 2.637, 19.246], [9.282, 4.329, 24.697], [3.11, 6.257, 18.885], [0.434, 7.798, 21.03], [9.598, 2.582, 22.881], [5.634, 2.586, 19.031], [3.913, 6.896, 15.846], [8.133, 9.577, 24.273], [9.603, 9.582, 22.884], [4.35, 2.577, 22.884], [7.078, 9.619, 20.513], [0.456, 4.394, 21.05], [6.876, 6.08, 22.688], [9.601, 6.08, 22.878], [5.722, 7.842, 21.05], [4.432, 4.335, 19.259], [8.47, 9.604, 18.912], [9.662, 4.338, 19.45], [8.132, 2.579, 24.274], [4.351, 9.576, 22.881], [6.878, 9.574, 22.69], [6.841, 4.331, 24.644], [1.591, 7.828, 24.641], [4.342, 0.762, 19.148], [1.627, 6.076, 22.685], [9.649, 7.831, 19.421], [0.399, 9.519, 19.15], [4.352, 6.077, 22.881], [0.215, 0.833, 23.174], [5.735, 0.814, 20.948], [3.104, 2.583, 18.88], [5.729, 4.318, 20.976], [1.845, 9.559, 20.558], [1.869, 2.589, 20.565], [9.283, 7.828, 24.694], [8.267, 0.84, 20.788], [0.218, 7.828, 23.169], [5.47, 7.827, 23.174], [2.882, 6.076, 24.27], [2.881, 2.579, 24.272], [4.031, 7.826, 24.698], [7.072, 6.061, 20.534], [2.883, 9.576, 24.272], [6.875, 2.578, 22.691], [6.838, 0.828, 24.644], [4.389, 7.829, 19.512], [9.621, 3.07, 13.1], [3.922, 4.48, 13.123], [8.054, 9.865, 13.035], [1.389, 4.191, 17.059], [1.253, 6.944, 16.244], [2.299, 2.086, 16.608], [8.457, 2.578, 18.892], [1.859, 8.24, 12.009], [9.524, 5.69, 15.367], [2.457, 9.087, 14.858], [2.622, 5.681, 16.576], [3.198, 9.434, 19.023], [6.13, 8.792, 16.376], [9.267, 0.457, 15.85], [0.391, 6.096, 19.089], [6.157, 2.758, 16.295], [4.177, 4.513, 17.224]]}, "structure_after_r2SCAN": {"cell_angstrom": [10.5, 10.5, 30.0], "elements": "O O O Si O Si Si Si O O O O O O Si O Si Si O O O O O O Si O Si O O Si Si Si O Si O O O Si Si O O O O O O O O Si O O O Si O Si O O O O O O Si O Si O Si O Si O Si O Si O O O O O O O Hf O O O O O O Hf Hf Hf O Hf O Hf O O Hf O O O O O O O O O O Hf O O Hf O O O O Hf O Hf Hf O O O O Hf O Hf O O Hf O O O Hf Hf O O Hf Hf Hf Hf O Hf Hf O O Hf O Rb O O O U O O Rb Rb U O Rb Rb O Rb O", "tags": "10100011111111100111100011000101010111110011101110101110000000100111000011211211212212221111122212121121122211221111222221211221111121222221222111111111111111111", "positions_angstrom": [[5.914, 6.701, 11.736], [4.009, 0.845, 5.897], [1.439, 2.48, 12.358], [4.506, 9.771, 6.012], [3.148, 3.468, 6.364], [2.521, 4.906, 6.961], [3.905, 5.061, 9.79], [9.204, 2.932, 9.411], [5.529, 10.218, 12.621], [10.062, 8.428, 10.641], [0.858, 4.551, 13.943], [10.205, 8.822, 13.352], [0.636, 2.007, 14.856], [8.166, 7.271, 13.062], [6.706, 0.553, 13.448], [4.399, 2.02, 8.257], [7.486, 9.611, 6.203], [3.783, 2.055, 9.816], [6.398, 0.776, 14.965], [2.376, 1.333, 10.133], [8.454, 8.523, 15.378], [7.993, 0.663, 6.062], [10.472, 0.589, 6.447], [8.596, 8.468, 5.789], [5.035, 10.173, 11.1], [7.843, 6.294, 10.443], [9.773, 7.464, 6.345], [3.448, 8.718, 5.301], [9.188, 4.302, 8.474], [1.076, 1.589, 11.061], [3.411, 1.947, 6.96], [7.479, 6.234, 12.078], [0.634, 7.739, 5.456], [0.494, 3.056, 13.613], [2.069, 1.305, 7.618], [0.603, 0.131, 11.61], [3.866, 9.047, 10.846], [8.631, 8.69, 13.833], [2.749, 7.87, 10.749], [8.152, 3.122, 10.618], [2.666, 6.396, 6.253], [0.243, 10.16, 8.842], [3.174, 3.062, 15.454], [3.566, 3.588, 10.376], [3.342, 6.32, 10.701], [9.349, 5.873, 6.272], [6.103, 9.754, 9.958], [0.392, 9.051, 11.924], [1.804, 7.992, 9.435], [8.902, 1.745, 8.34], [4.774, 1.243, 10.766], [9.834, 4.478, 6.986], [5.518, 5.058, 9.749], [8.058, 3.148, 12.247], [0.086, 2.48, 10.123], [1.863, 9.152, 7.141], [10.144, 7.732, 7.922], [6.03, 9.548, 5.43], [9.42, 3.087, 6.181], [0.948, 4.583, 7.135], [9.185, 1.55, 6.74], [3.348, 5.159, 8.318], [6.243, 6.451, 10.11], [7.209, 9.273, 7.766], [2.166, 7.961, 6.027], [6.999, 2.013, 12.698], [0.273, 8.543, 9.183], [7.575, 4.698, 12.649], [1.078, 0.036, 7.502], [4.611, 9.432, 7.61], [5.838, 8.989, 8.564], [5.655, 7.423, 8.953], [3.502, 0.973, 17.396], [2.098, 4.338, 21.059], [0.707, 4.324, 24.934], [4.794, 6.083, 19.445], [7.357, 7.832, 21.099], [3.146, 0.815, 24.984], [8.802, 0.821, 19.768], [0.748, 1.191, 17.418], [0.742, 2.577, 22.977], [4.847, 9.513, 19.298], [0.706, 0.824, 24.93], [5.958, 7.818, 24.935], [7.612, 6.07, 19.255], [4.583, 4.318, 23.461], [-0.665, 4.32, 23.458], [7.252, 6.067, 24.558], [7.368, 4.301, 21.103], [6.196, 2.544, 20.845], [2.114, 7.792, 21.098], [0.95, 6.072, 20.848], [-0.404, 0.811, 21.323], [3.148, 4.317, 24.985], [4.583, 0.816, 23.462], [8.396, 0.82, 24.986], [2.092, 0.82, 20.957], [0.744, 9.568, 22.976], [-0.483, 2.6, 19.436], [8.399, 4.319, 24.984], [2.278, 6.115, 19.216], [-0.43, 7.812, 21.299], [8.715, 2.572, 23.168], [4.824, 2.585, 19.38], [3.483, 7.422, 17.174], [7.25, 9.566, 24.56], [8.72, 9.572, 23.171], [3.466, 2.566, 23.171], [6.182, 9.586, 20.829], [-0.425, 4.353, 21.32], [5.993, 6.069, 22.975], [8.718, 6.069, 23.165], [4.831, 7.861, 21.3], [3.593, 4.288, 19.658], [7.598, 9.605, 19.242], [8.81, 4.327, 19.743], [7.248, 2.569, 24.561], [3.468, 9.566, 23.168], [5.994, 9.563, 22.978], [5.958, 4.321, 24.931], [0.708, 7.817, 24.928], [3.53, 0.775, 19.438], [0.744, 6.065, 22.972], [8.797, 7.826, 19.722], [-0.448, 9.564, 19.368], [3.468, 6.066, 23.168], [-0.668, 0.822, 23.461], [4.848, 0.789, 21.236], [2.314, 2.621, 19.195], [4.871, 4.3, 21.315], [0.997, 9.564, 20.796], [0.991, 2.566, 20.813], [8.4, 7.817, 24.981], [7.378, 0.817, 21.156], [-0.665, 7.818, 23.456], [4.586, 7.816, 23.461], [1.999, 6.066, 24.557], [1.998, 2.568, 24.56], [3.148, 7.816, 24.985], [6.221, 6.066, 20.841], [2.0, 9.565, 24.559], [5.992, 2.567, 22.978], [5.955, 0.817, 24.931], [3.564, 7.831, 19.65], [9.433, 2.874, 13.024], [3.477, 4.425, 13.087], [7.987, 10.05, 13.187], [0.9, 4.312, 17.051], [0.817, 7.038, 16.454], [1.977, 2.329, 16.67], [7.585, 2.532, 19.219], [1.786, 8.178, 12.021], [9.282, 5.695, 15.334], [1.831, 9.452, 16.031], [2.177, 5.865, 16.989], [2.346, 9.482, 19.233], [5.888, 9.108, 16.674], [8.989, 0.727, 15.966], [-0.444, 6.075, 19.369], [5.721, 2.739, 16.739], [3.523, 4.462, 17.575]]}, "run_times": ["melt and quench of 2 cells with the learned potential PET-MAD, 64 runs (161 atoms): 2,244 to 7,553 s each on 4 vCPUs (AMD EPYC, Intel Xeon).", "r²SCAN relaxation, 122 runs (161 atoms): 326 to 2,683 s each on 16 vCPUs (AMD EPYC, Intel Xeon).", "HSE06 single point, 2 runs (161 atoms): 611 to 837 s each on 16 vCPUs (AMD EPYC)."]}